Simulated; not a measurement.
{"formula": "AlV4S8", "space_group": "F-43m", "property": "the band gap in LAK, TASK, mTASK or HLE17, semilocal stand-ins for a hybrid", "method": {"name": "a meta-GGA made for gaps, starting from the crystal as relaxed in r²SCAN", "program": "VASP 6.6.1", "settings": {"functional": "LAK"}, "run_in": "LAK", "in_general": "Each meta-GGA is self-consistent on the ground state's structure and magnetic order, without spin–orbit coupling. Against measured gaps, our mean signed errors for s–p semiconductors and for insulators over 4.5 eV were: TASK +0.1 and −0.5 eV, mTASK +0.4 and +0.5, LAK −0.2 and −2.4, HLE17 −0.3 and −1.7, and r²SCAN −0.6 and −2.5. All were low for oxides with empty d shells, and TASK averaged −0.7 in oxides and fluorides. VASP gives the levels, and our own scripts find the band edges. Any check in GPAW calls Libxc through a wrapper of our own for LAK and HLE17, and makes some of its PAW files afresh.", "caveats": ["The ground state's runs didn't search the filling of the open d or f shell, so a state of lower energy, perhaps with a gap, may have been missed."]}, "values": {"band_gap_in_LAK_in_eV": 0, "excess_of_the_least_direct_gap_over_the_band_gap_in_LAK_in_eV": null}, "structure": {"cell": {"a": 9.701}, "sites": [["Al", "4a", 0, 0, 0], ["V", "16e", 0.3939, 0.3939, 0.3939], ["S", "16e", 0.1346, 0.1346, 0.1346], ["S", "16e", 0.6284, 0.6284, 0.6284]], "relaxed_in": "r²SCAN", "starting_structure": "a calculated one from the Materials Project"}, "notes_on_the_results": {"notes": ["Band gap in LAK, by VASP, on the structure and in the magnetic order that r²SCAN gave: none, as the valence and conduction bands overlap, by at least 0.20 eV. It is a half-metal, with a gap of 1.23 eV in the majority spin. It keeps the ground state's symmetry and order of moments, so a gapped state with the orbitals or the charges ordered otherwise would be missed.", "Band gap in r²SCAN itself, by our DFT code in the ground state: none, as the valence and conduction bands overlap, by at least 0.33 eV.", "Moments within atomic spheres in LAK: V 1.17 μB (r²SCAN has 1.15)."]}, "run_times": {"this_calculation": ["VASP, LAK ground state and band-edge search, including its r²SCAN start (13 atoms, 5×5×5 k-mesh, spin-polarised): 69 min on 16 vCPUs (AMD EPYC)."]}}